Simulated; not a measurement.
{"formula": "RbBa2TeO6", "space_group": "P2_1/c", "property": "electric field gradients and quadrupole couplings", "method": {"name": "r²SCAN", "program": "dft", "known_error": "In our tests on 74 crystals, none a known magnet or with a U, 83 quadrupole couplings lay typically 10% from the measured ones, but small ones can be far off, and in four salts with nearly degenerate d orbitals Fe's Mössbauer splittings were mostly 1.6 to 3 times too large."}, "notes": ["The gradients are for atoms at rest. Vzz is the tensor's principal value of largest size. A coupling is the size of eQVzz/h, for the isotope's tabulated quadrupole moment Q (Stone, IAEA, INDC(NDS)-0833, 2021). A site's number counts its element's sites in the structure's order.", "Spin–orbit coupling is left out, which can move the gradients at and beside Te. In our tests it moved some heavy elements' by next to nothing, and Bi's in Bi₂Se₃ by over half.", "The gradients are those of the magnetic state, whose order, uneven filling of the orbitals or slight distortion can give a site a gradient or an asymmetry that the structure's symmetry forbids. Where it makes a site's atoms differ, the largest is given. An NQR line leaves out the hyperfine field of that order, which would split it.", "The remaining notes are on the crystal's structure and ground state.", "Without a U, r²SCAN can turn an insulating oxide or halide with moments into a metal.", "r²SCAN can give a metal moments that are too large, or that the real one lacks, and can choose the wrong order."], "caution": "Some of these results are doubtful; see the notes after them.", "values": {"sites": {"Rb": {"Vzz_1e21_V_per_m2": -4.29, "asymmetry": 0.56, "Vzz_axis": "at 34° to its shortest bond (to O)", "isotope": "87Rb", "quadrupole_coupling_size_MHz": 13.8, "highest_NQR_line_MHz": 7.28}, "Ba": {"Vzz_1e21_V_per_m2": -7.26, "asymmetry": 0.46, "isotope": "137Ba", "quadrupole_coupling_size_MHz": 41.4, "highest_NQR_line_MHz": 21.4}, "Te": {"Vzz_1e21_V_per_m2": -5.25, "asymmetry": 0.76}, "O1": {"Vzz_1e21_V_per_m2": 9.61, "asymmetry": 0.15, "isotope": "17O", "quadrupole_coupling_size_MHz": 5.95, "highest_NQR_line_MHz": 1.78}, "O2": {"Vzz_1e21_V_per_m2": -7.97, "asymmetry": 0.55, "isotope": "17O", "quadrupole_coupling_size_MHz": 4.93, "highest_NQR_line_MHz": 1.41}, "O3": {"Vzz_1e21_V_per_m2": -8.04, "asymmetry": 0.82, "isotope": "17O", "quadrupole_coupling_size_MHz": 4.98, "highest_NQR_line_MHz": 1.36}}}, "structure": {"cell": {"a": 6.164, "b": 6.549, "c": 10.641, "beta": 124.12}, "sites": [["Rb", "2a", 0, 0, 0], ["Ba", "4e", 0.2266, 0.0505, 0.7429], ["Te", "2d", 0.5, 0, 0.5], ["O", "4e", 0.2067, 0.1562, 0.4647], ["O", "4e", 0.2813, 0.7427, 0.9286], ["O", "4e", 0.4, 0.0607, 0.2971]], "relaxed_in": "r²SCAN", "starting_structure": "a calculated one from the Alexandria database"}, "ground_state": {"method": "r²SCAN", "program": "dft", "energy_above_hull_meV_per_atom": 89, "magnetic_order": "ferromagnetic"}, "notes_on_the_results": {"notes": ["At Ba, Te, O1, O2 and O3, a coarser mesh of k-points may change the gradient by up to a quarter, or by 0.04 × 10²¹ V/m² where it is small.", "Where the asymmetry is near 1, Vzz's sign and axis say little."]}, "run_times": {"this_property": ["r²SCAN single point with electric field gradients, 2 runs (20 atoms, spin-polarised): 82 s (240 k-points) and 2.9 min (560 k-points) on 16 vCPUs (Intel Xeon)."]}}